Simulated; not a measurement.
{"material": "A monolayer of GeSe, of SnS's type, at +4% strain along y (with x held)", "series": ["A monolayer of GeSe: the strain along y (with x held) changes"], "method": "Plane-wave PAW DFT in VASP, with static nuclei and a dipole correction, for a free-standing layer. It's relaxed in r²SCAN+rVV10 at 600 eV and 10×10 k-points, and everything is relaxed again in each of r²SCAN, PBEsol and LDA. The strain is from each method's own relaxed lattice (positive is tensile), and is held. No larger cell was tried, so an antipolar or other form could lie lower. HSE06 gives single points on the r²SCAN+rVV10 structures, at 350 eV and 8×8 k-points. Levels are generalised Kohn–Sham ones, on the mesh and the lines of symmetry, or for HSE06 on its mesh and at the main method's edges and valleys. Spin–orbit coupling is left out unless it's named, and starts with spin were tried in r²SCAN+rVV10. The layer's type of structure is assumed, and it may never have been made in that form. The polar form is tested by shaking it and relaxing it again without symmetry, in one cell. A reversal is the same in every cell, on the polar form's lattice. Its path is a climbing-image elastic band without symmetry, by way of the lowest of several forms that lie midway between the polarities. Any other of those that lies under that band's top gets a band too, and the lowest top, to within 1%, is the barrier. It's tested for a lower way beside it, by its curvatures or, if it's a midway form, by a shake. HSE06's barrier is only the highest of its energies at the summits and wells of r²SCAN+rVV10's path, and not its own saddle's. Real layers switch by nuclei and moving walls, so the barrier gives no coercive field or Curie temperature. The FFT grids are set by hand, so that compared runs share them, and VASP warns wherever one is under its accurate size.", "definitions": "The layer has two puckered planes, in a rectangular cell of 4 atoms. Its polar shift is the metals' along x (armchair), against the chalcogens that they face across the layer. The polarisation is the dipole per area, from Berry phases on the straight way from no shift, and the effective charge is a metal's share of that dipole over the shift. The barrier is the top of the path over the polar form, with that form's lattice held.", "known_errors": ["Against measurements, r²SCAN+rVV10's mean absolute error, as a share of their mean, is 0.4% for lattice constants (16 values; 8% in changes between like cases, with 15 of 16 the right way; mark met); 21% for polar displacements in the types of NbOI₂ and CuInP₂S₆ (8 values, mostly too low; 33% in changes between like cases, with 5 of 5 the right way; mark missed); 5% for the metals' pairing in NbOI₂'s type (3 values, mostly too high; 16% in changes between like cases, with 3 of 3 the right way; mark met); and it's right on whether one cell is polar, antipolar or centred for 17 of 17 compounds (mark met). The marks are our own, and were set beforehand. Nearly all those measurements are of bulk crystals, and some at room temperature. They don't include the lattices of SnS, SnSe, GeS or GeSe, on which the methods differ far more.", "Polarisations and barriers weren't checked against measurements. In an early sample of these monolayers, r²SCAN+rVV10's barriers differ from the RPA's by 4.6% (4 cases, mostly above, and 8% at worst). A barrier depends steeply on the lattice. Repeats with other shakes and four times the search found no lower form, and moved the relaxed barriers by up to 0.2 meV a cell in SnS, GeSe and In₂Se₃, and 2.5 meV (0.9%) in CuInP₂S₆.", "In an early sample, Quantum ESPRESSO differs from VASP by 0.1% (2 cases, mostly below, and 0.8% at worst) in the polarisation, and 3.0% (2 cases, and 47% at worst) in the barrier. Each such percentage is the sum of the differences' sizes over the sum of the values'. A later case can differ by more than the sample's worst.", "Band edges and gaps weren't checked against measurements. These methods' gaps, HSE06's included, are usually under a free layer's quasiparticle gap."], "doubts": ["Some of these results are doubtful; see the notes after them."], "verdict": {"r²SCAN+rVV10": "The polar form is a local minimum.", "r²SCAN": "The polar form is a local minimum.", "LDA": "The polar form is a local minimum.", "methods_agree_on_whether_it_has_a_stable_polar_form": "yes", "lower_forms": "Another form, listed below or met on the path of reversal, lies under it by at least 49 meV a cell in r²SCAN+rVV10, 41 meV a cell in r²SCAN, 9 meV a cell in PBEsol and 12 meV a cell in LDA."}, "form_relaxed_from_a_polar_start": {"r²SCAN+rVV10": {"lattice_A": [4.616, 3.923], "thickness_A": 2.57, "polar_shift_A": 0.6}, "r²SCAN": {"lattice_A": [4.753, 3.903], "thickness_A": 2.59, "polar_shift_A": 0.671}, "LDA": {"lattice_A": [4.026, 4.069], "thickness_A": 2.59, "polar_shift_A": 0.262}, "r²SCAN+rVV10_bonds_A": ["Ge: 1 Se at 2.51, 2 Se at 2.60, 2 Se at 3.51"], "tension_along_x_and_y_N_per_m": {"r²SCAN+rVV10": [0.75, 1.64], "r²SCAN": [0.62, 1.55], "LDA": [0.87, 2.19]}, "polarisation_pC_per_m": {"r²SCAN+rVV10": 455.0, "r²SCAN": 474.0, "LDA": 268.0, "HSE06": 450.0}, "effective_charge_e": {"r²SCAN+rVV10": 4.3, "r²SCAN": 4.1, "LDA": 5.2, "HSE06": 4.2}, "gap_eV": {"r²SCAN+rVV10": 1.763, "r²SCAN": 1.871, "LDA": 0.933, "HSE06": 2.083}, "valence_and_conduction_edges_against_the_vacuum_above_eV": {"r²SCAN+rVV10": [-5.2, -3.437], "r²SCAN": [-5.278, -3.407], "LDA": [-4.817, -3.884], "HSE06": [-5.347, -3.264]}, "their_places": {"r²SCAN+rVV10": ["0.72 of the way from Γ to X", "0.78 of the way from Γ to X"], "HSE06": ["0.75 of the way from Γ to X", "0.78 of the way from Γ to X"]}}, "other_forms'_energies_on_that_lattice_meV_per_cell": {"with no polar shift": {"r²SCAN+rVV10": 533.62, "r²SCAN": 704.06, "HSE06": 495.89}, "with the shift turned along y": {"r²SCAN+rVV10": 473.78, "r²SCAN": 633.82, "LDA": -11.86}, "with the cell's two metals shifted opposite ways": {"r²SCAN+rVV10": 197.99, "r²SCAN": 205.79, "LDA": "relaxes to no shift"}, "relaxed from a start with the two planes slid opposite ways, and the metals close together between the chalcogens": {"r²SCAN+rVV10": -49.23, "r²SCAN": -40.54, "LDA": 245.65}}, "reversal_with_the_lattice_held": {"deeper_well": "In PBEsol and LDA this path passes through a deeper well, out of which the climb is greater than the barrier.", "methods_agree_that_the_top_is_above_the_polar_form": "yes", "route": {"r²SCAN+rVV10": "By the form with the cell's two metals shifted opposite ways, with a top on each side of that.", "r²SCAN": "By the form with the cell's two metals shifted opposite ways, with a top on each side of that.", "LDA": "By the form with the shift turned along y, with a top on each side of that."}, "r²SCAN+rVV10_path": {"note": "The second half is the first one's image.", "distance_over_all_atoms_A": [0.0, 0.2, 0.39, 0.64, 0.94, 1.17], "energy_meV_per_cell": [0.0, 68.1, 226.3, 352.2, 244.6, 198.0], "polar_shift_A": [0.6, 0.51, 0.39, 0.22, 0.05, 0.0], "bonds_at_the_top_A": ["Ge: 1 Se at 2.47, 1 Se at 2.73, 1 Se at 2.89, 1 Se at 3.21, 1 Se at 3.34", "Ge: 1 Se at 2.49, 1 Se at 2.63, 1 Se at 2.67, 1 Se at 3.43, 1 Se at 3.46"], "largest_force_left_at_the_top_eV_per_A": 0.014}}, "r²SCAN+rVV10_structure_relaxed_from_a_polar_start": {"cell_A": [[4.6158, 0.0, 0.0], [0.0, 3.9232, 0.0], [0.0, 0.0, 17.0]], "fractional_positions": {"Ge": "0.1104 0.0000 0.5755; 0.6104 0.5000 0.4245", "Se": "0.4805 0.5000 0.5681; 0.9805 0.0000 0.4319"}}, "notes_on_the_results": {"doubts": ["In PBEsol and LDA the form with slid planes has little or no gap, so its energy depends more on the k-mesh."]}, "run_times": ["r²SCAN+rVV10 relaxation in VASP (4 atoms): 1,174 s on 32 vCPUs (Intel Xeon).", "r²SCAN+rVV10 relaxation in VASP, 8 runs (4 atoms): 215 to 703 s each on 16 vCPUs (AMD EPYC, Intel Xeon).", "r²SCAN+rVV10 single point and bands in VASP (4 atoms): 143 s on 32 vCPUs (AMD EPYC).", "r²SCAN+rVV10 elastic band in VASP (4 atoms): 1,884 s on 32 vCPUs (AMD EPYC).", "r²SCAN+rVV10 Berry phases in VASP (4 atoms): 545 s on 32 vCPUs (AMD EPYC).", "r²SCAN relaxation in VASP, 8 runs (4 atoms): 244 to 627 s each on 16 vCPUs (AMD EPYC, Intel Xeon).", "r²SCAN single point and bands in VASP (4 atoms): 103 s on 32 vCPUs (AMD EPYC).", "r²SCAN elastic band in VASP, 2 runs (4 atoms): 1,647 to 1,852 s each on 32 vCPUs (AMD EPYC, Intel Xeon).", "r²SCAN Berry phases in VASP (4 atoms): 309 s on 32 vCPUs (AMD EPYC).", "PBEsol relaxation in VASP, 6 runs (4 atoms): 130 to 417 s each on 8 vCPUs (AMD EPYC, Intel Xeon).", "PBEsol single point and bands in VASP (4 atoms): 91 s on 16 vCPUs (AMD EPYC).", "PBEsol single point and bands with spin–orbit coupling in VASP (4 atoms): 516 s on 32 vCPUs (Intel Xeon).", "PBEsol relaxation in VASP, 2 runs (4 atoms): 337 to 351 s each on 16 vCPUs (AMD EPYC).", "PBEsol elastic band in VASP (4 atoms): 781 s on 32 vCPUs (AMD EPYC).", "PBEsol Berry phases in VASP (4 atoms): 246 s on 16 vCPUs (AMD EPYC).", "LDA relaxation in VASP, 6 runs (4 atoms): 167 to 392 s each on 8 vCPUs (AMD EPYC, Intel Xeon).", "LDA single point and bands in VASP (4 atoms): 127 s on 16 vCPUs (AMD EPYC).", "LDA relaxation in VASP, 2 runs (4 atoms): 303 to 364 s each on 16 vCPUs (AMD EPYC).", "LDA elastic band in VASP (4 atoms): 819 s on 32 vCPUs (Intel Xeon).", "LDA Berry phases in VASP (4 atoms): 191 s on 16 vCPUs (AMD EPYC).", "HSE06 single point in VASP, 4 runs (4 atoms): 509 to 1,135 s each on 32 vCPUs (AMD EPYC, Intel Xeon).", "r²SCAN+rVV10 single points with spin in VASP, 2 runs (4 atoms): 696 to 900 s each on 16 vCPUs (AMD EPYC, Intel Xeon).", "HSE06 Berry phases in VASP (4 atoms): 891 s on 16 vCPUs (AMD EPYC)."]}